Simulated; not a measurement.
{"formula": "K3NdHo2Te6", "space_group": "C2/m", "property": "effective masses", "method": {"name": "r²SCAN+rVV10 without spin–orbit coupling or phonons, as the bare bands' conductivity masses, averaged over each edge's carriers at 300 K", "program": "Our DFT code and BoltzTraP2 26.3.1", "known_error": "We have no test with 4f electrons in the core, and in our tests against HSE06 with spin–orbit coupling, r²SCAN's mean masses were 8% off for the electrons of 12 semiconductors and 13% off for the holes of nine, which were mostly too light."}, "notes": ["A carrier's mass is the harmonic mean over directions.", "The distance to the next band is the least at one k-point, among the states within 0.1 eV of the edge.", "Spin–orbit coupling on its heavy atoms can change the masses markedly.", "Real 4f levels, which are left out, can lie within the gap, and then take the place of a band edge.", "Coordinates of k are in the reciprocal axes of the conventional cell.", "The remaining notes are on the crystal's structure and ground state.", "Nd and Ho are calculated as trivalent, with their 4f electrons held in the core, so those moments and levels are left out. Their PAW files are pslibrary's, regenerated with an added f projector that was set by agreement with VASP.", "The gap in r²SCAN+rVV10 is typically 20 to 30% too narrow, by our tests.", "With spin–orbit coupling a gap in r²SCAN+rVV10 is usually too narrow, so it needn't be nearer the real one than the gap without.", "The ground state's values with spin–orbit coupling are our DFT code's without it, plus the changes that VASP finds in r²SCAN, since our DFT code can't add it with our PAW files that hold 4f electrons in the core."], "caution": "The crystal's structure or ground state is in some doubt; see the notes after the results.", "values": {"electron_mass_mₑ": 0.48, "electron_masses_by_direction_mₑ": {"along b": 0.41, "along a": 0.42, "normal to the ab plane": 0.73}, "electron_density_of_states_mass_mₑ": 1.3, "effective_density_of_conduction_states_at_300_K_per_cm3": 3.9e+19, "conduction_bottom_at": "zone-boundary point k = (0, 1, 0)", "distance_to_the_next_conduction_band_eV": 0.22, "hole_mass_mₑ": 0.52, "hole_masses_by_direction_mₑ": {"along a": 0.38, "along b": 0.38, "normal to the ab plane": 2.2}, "hole_density_of_states_mass_mₑ": 0.98, "effective_density_of_valence_states_at_300_K_per_cm3": 2.5e+19, "valence_top_at": "Γ", "distance_to_the_next_valence_band_eV": 0.0}, "structure": {"cell": {"a": 7.769, "b": 13.456, "c": 8.507, "beta": 107.74}, "sites": [["K", "2a", 0, 0, 0], ["K", "4g", 0, 0.3363, 0], ["Nd", "2d", 0, 0.5, 0.5], ["Ho", "4h", 0, 0.1671, 0.5], ["Te", "4i", 0.2286, 0, 0.7122], ["Te", "8j", 0.2423, 0.329, 0.7134]], "relaxed_in": "r²SCAN+rVV10", "starting_structure": "a calculated one from the Alexandria database"}, "ground_state": {"method": "r²SCAN+rVV10", "program": "our DFT code", "energy_above_hull_meV_per_atom": 3, "magnetic_order_without_4f_moments": "none"}, "notes_on_the_results": {"notes": ["Two bands meet at the valence top, to within 5 meV.", "The remaining notes are on the crystal's structure and ground state.", "The ground state's band edges weren't searched for again with spin–orbit coupling, so its gap with that may be too wide."]}, "run_times": {"this_property": ["Our DFT code, r²SCAN+rVV10 single point with band energies, 6 runs (12 atoms, 3×3×3 k-mesh): from 11 s (bands at 169 k-points) to 48 s (bands at 320 k-points) on 16 vCPUs, summing to 2.8 min.", "BoltzTraP2, band interpolation and Boltzmann transport (12 atoms, 6 bands, 721 irreducible k-points): 26 s on 4 vCPUs (Intel Xeon).", "Together these used 46 vCPU-minutes."]}}